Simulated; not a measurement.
{"material": "amorphous SiO₂/largely crystalline HfO₂ with an oxide layer of 75% Ba and 25% Yb", "family": "dipole layers between amorphous silica and largely crystalline hafnia", "design": {"dopant": "Yb", "codopant": "Ba", "share": 75}, "added_cations_1e14_per_cm2": {"Ba": 5.44, "Yb": 1.81}, "method": "Learned potentials made this structure. NEP89 quenched the two films, and PET-MAD relaxed them, and then, with every mass set to 25 u, melted the middle of the stack at 5000 K, held it at 3200 K for 4.5 ps, cooled it to 1400 K in 9 ps and then to 100 K, and relaxed it. r²SCAN in VASP at 420 eV (PAW, Γ point, dipole correction) then relaxed it for up to 12 steps, towards 0.12 eV/Å. Atoms tagged 0 stayed where the potentials put them, and those tagged 2 moved as one body. A threshold shift is the vacuum step of a blank, which is the same stack with a layer of HfO₂, less this stack's. The learned potential is poor for open 4f shells, so it melted Lu in place of Yb, and only the DFT relaxation tells the two apart. There Yb is trivalent, with its 4f electrons held in the core, so their levels are left out of the gap. Our DFT code has no PAW file of Eu, Gd or Yb with 4f in the core, so VASP calculated these cells. The undoped ones are our DFT code's.", "check_against_measurements": "This method missed its check: for six elements, differences between mean shifts were 0.32 V off, where 0.25 was allowed and predicting no change gives 0.44. That supports a large change's direction, and not its size. The other quantities are unchecked. No measured shift was compared for Ba. No measured shift was compared for Yb.", "limits": "There is no silicon channel, gate metal or fixed charge, and the layer was put at the interface by hand. The potentials have no explicit long-range electrostatics. PET-MAD's energies favour large dipoles more than r²SCAN's do, so it probably exaggerates differences between layers. The slab's free faces can set its gap. The melt's height is fixed by an assumed volume for each oxide, which the added thickness mostly repeats.", "note": "This is one small glass. Its step scatters from glass to glass by 0.6 to 1.2 V, depending on the layer, so only the mean of many is a prediction. A state's shares are of its weight inside VASP's PAW spheres, and another division would give other shares.", "zero_of_the_shifts": "The blank only adds HfO₂ to HfO₂, which should shift nothing, yet its vacuum step lies 0.26 ± 0.05 V from that of the stack with no layer, for an unknown cause. So the zero of these shifts is unsure by about that much, and those from the blank were mostly more negative than the measured ones.", "threshold_shift_of_all_cells_V": {"mean": -1.179, "standard_error": 0.086, "cells": 127, "mean_from_the_stack_with_no_layer": -0.911}, "r2SCAN": {"vacuum_step_hafnia_less_silica_eV": 1.233, "slab_gap_eV": 2.562, "highest_filled_state_shares": {"Si": 0.0, "O": 0.95, "Hf": 0.05, "Ba": 0.0, "Yb": 0.0}, "lowest_empty_state_shares": {"Si": 0.48, "O": 0.5, "Hf": 0.0, "Ba": 0.01, "Yb": 0.01}, "threshold_shift_V": -1.854, "largest_force_left_eV_per_angstrom": 0.073, "dopants": {"Ba": {"effective_coordination_number": 5.45, "oxygen_bond_angstrom": 2.692, "share_of_its_oxygens_on_Si": 0.8, "share_of_its_oxygens_on_Hf": 0.4}, "Yb": {"effective_coordination_number": 5.48, "oxygen_bond_angstrom": 2.182, "share_of_its_oxygens_on_Si": 0.5, "share_of_its_oxygens_on_Hf": 0.58}}, "Si_O_Si_bridges": 40, "oxygens_on_one_Si": 16, "O_O_bonds": 0}, "structure_from_the_learned_potentials": {"cell_angstrom": [10.5, 10.5, 30.0], "elements": "Si O O Si Si O O O O Si O O O Si O Si O Si O O O O Si O Si Si Si Si O O Si O O O Si Si Si Si O O O O Si O O O Si O O O O O O O O Si O O O O O O O O O Si O Si O Si O Si O O O Hf O O Hf O Hf Hf Hf O O Hf Hf O Hf O O O Hf O Hf O O O O O Hf Hf O O Hf O Hf O O O O O O Hf Hf O O Hf O O O O O Hf O Hf O O O Hf O Hf O O O Hf Hf O O Hf O O O O Ba Ba Ba O O Ba Yb Ba O Yb O O Ba O O O O", "tags": "01111010111010101101110001110011001101001000010100111111110111100010000121221121212121122221121111212221221111211112212212112222221221121211212111111111111111111", "positions_angstrom": [[6.169, 8.598, 8.704], [0.829, 10.16, 11.412], [9.901, 3.076, 10.156], [9.752, 9.969, 11.082], [6.392, 6.099, 16.276], [3.147, 6.063, 6.945], [2.341, 9.526, 13.448], [7.966, 6.501, 6.202], [5.369, 8.216, 10.054], [7.415, 10.005, 13.138], [8.025, 5.997, 16.379], [3.481, 0.656, 8.365], [6.263, 9.877, 11.93], [1.668, 5.991, 7.635], [1.768, 7.699, 11.51], [1.436, 3.488, 6.336], [10.101, 10.082, 15.576], [0.95, 0.172, 16.22], [7.749, 8.847, 8.895], [4.793, 7.896, 12.648], [4.953, 1.256, 10.385], [3.511, 9.628, 11.133], [9.06, 3.06, 6.682], [9.16, 4.525, 7.326], [2.323, 1.757, 8.552], [10.239, 4.118, 11.495], [3.991, 4.769, 12.206], [1.727, 6.312, 10.693], [2.502, 4.258, 5.323], [5.231, 5.897, 5.545], [8.535, 7.633, 9.73], [8.171, 2.931, 15.846], [0.892, 1.212, 9.074], [1.892, 6.64, 9.115], [4.975, 8.958, 11.465], [2.826, 0.589, 13.88], [6.396, 6.218, 6.689], [2.096, 9.23, 11.845], [6.425, 4.864, 7.626], [9.197, 1.808, 7.715], [7.624, 8.551, 13.81], [5.918, 7.503, 7.544], [6.14, 3.351, 7.049], [2.119, 2.193, 7.0], [5.834, 2.175, 8.119], [2.81, 2.606, 9.876], [3.899, 4.96, 5.972], [0.954, 6.177, 13.713], [10.445, 3.09, 5.741], [4.702, 3.563, 6.3], [1.331, 4.094, 15.406], [2.79, 1.344, 12.37], [0.348, 5.467, 10.824], [0.852, 3.7, 12.683], [5.501, 5.272, 12.17], [3.656, 1.98, 11.144], [4.403, 3.216, 11.85], [9.137, 0.54, 10.013], [7.493, 2.953, 6.166], [3.015, 5.413, 11.103], [7.655, 6.745, 10.743], [9.651, 8.453, 10.566], [1.624, 1.049, 14.925], [9.209, 6.753, 8.533], [0.376, 6.528, 6.714], [5.028, 0.92, 8.783], [8.897, 10.31, 12.408], [9.854, 1.72, 9.197], [5.696, 10.062, 8.283], [9.309, 6.097, 7.084], [1.32, 4.409, 7.696], [1.527, 4.727, 13.914], [7.371, 10.071, 22.86], [6.196, 0.955, 20.753], [2.118, 2.335, 24.625], [5.622, 3.706, 23.15], [6.791, 9.679, 18.568], [5.929, 4.601, 16.819], [3.873, 6.29, 24.253], [2.09, 8.072, 20.759], [2.121, 3.705, 23.152], [4.17, 0.818, 20.438], [9.121, 8.957, 23.152], [3.115, 4.898, 18.436], [5.624, 5.145, 24.676], [5.434, 8.15, 18.984], [0.077, 7.734, 20.478], [7.37, 7.545, 22.668], [0.373, 6.292, 24.253], [0.368, 7.544, 22.668], [9.121, 7.586, 24.626], [2.115, 0.282, 20.151], [7.434, 2.492, 20.405], [5.623, 10.395, 24.675], [1.429, 5.026, 17.309], [7.267, 7.662, 19.853], [0.768, 2.746, 19.698], [5.734, 7.313, 17.124], [2.118, 7.585, 24.628], [2.082, 9.628, 16.752], [2.12, 8.956, 23.154], [7.373, 6.291, 24.252], [3.866, 7.544, 22.669], [6.015, 3.894, 20.993], [0.371, 1.042, 24.25], [0.371, 10.069, 22.862], [0.182, 4.52, 20.262], [0.992, 6.218, 19.284], [0.289, 9.183, 19.027], [7.146, 2.632, 18.429], [0.367, 2.293, 22.666], [5.066, 6.226, 20.081], [10.079, 4.446, 18.051], [8.168, 4.168, 17.383], [7.398, 9.75, 20.437], [9.121, 10.395, 24.676], [3.865, 2.293, 22.666], [3.005, 6.217, 20.145], [0.373, 4.821, 22.863], [2.122, 10.394, 24.676], [2.06, 4.696, 21.094], [5.619, 2.336, 24.621], [9.334, 6.139, 20.791], [2.342, 9.182, 18.757], [2.124, 5.143, 24.677], [3.872, 1.042, 24.251], [9.118, 2.336, 24.622], [3.872, 4.82, 22.862], [5.619, 7.586, 24.624], [9.122, 3.707, 23.15], [5.532, 9.047, 21.031], [7.372, 1.043, 24.249], [3.871, 10.069, 22.862], [8.991, 3.628, 21.051], [7.234, 0.75, 14.118], [5.621, 8.957, 23.151], [0.282, 0.919, 19.5], [7.367, 2.296, 22.665], [4.22, 9.949, 18.938], [7.265, 5.928, 20.77], [9.122, 5.145, 24.676], [9.17, 9.008, 21.125], [7.372, 4.822, 22.86], [3.434, 7.558, 18.553], [7.019, 4.183, 10.444], [3.552, 7.734, 15.276], [9.898, 7.512, 15.188], [5.911, 6.221, 14.743], [3.202, 4.712, 13.635], [7.931, 0.472, 16.868], [6.622, 6.913, 12.883], [9.675, 2.029, 14.066], [4.239, 0.72, 14.536], [5.16, 4.154, 18.878], [0.462, 1.087, 17.492], [4.216, 2.337, 19.37], [5.668, 2.84, 14.668], [1.485, 6.707, 16.504], [8.811, 4.16, 12.204], [8.79, 0.893, 19.959], [7.346, 5.04, 19.067]]}, "structure_after_r2SCAN": {"cell_angstrom": [10.5, 10.5, 30.0], "elements": "Si O O Si Si O O O O Si O O O Si O Si O Si O O O O Si O Si Si Si Si O O Si O O O Si Si Si Si O O O O Si O O O Si O O O O O O O O Si O O O O O O O O O Si O Si O Si O Si O O O Hf O O Hf O Hf Hf Hf O O Hf Hf O Hf O O O Hf O Hf O O O O O Hf Hf O O Hf O Hf O O O O O O Hf Hf O O Hf O O O O O Hf O Hf O O O Hf O Hf O O O Hf Hf O O Hf O O O O Ba Ba Ba O O Ba Yb Ba O Yb O O Ba O O O O", "tags": "01111010111010101101110001110011001101001000010100111111110111100010000121221121212121122221121111212221221111211112212212112222221221121211212111111111111111111", "positions_angstrom": [[6.169, 8.598, 8.704], [0.918, 10.188, 11.359], [9.889, 3.107, 10.082], [9.852, 9.939, 11.028], [6.518, 5.854, 16.052], [3.147, 6.063, 6.945], [2.434, 9.504, 13.389], [7.966, 6.501, 6.202], [5.383, 8.163, 10.035], [7.487, 9.93, 13.057], [8.144, 5.788, 16.21], [3.481, 0.656, 8.365], [6.365, 9.813, 11.818], [1.668, 5.991, 7.635], [1.792, 7.718, 11.466], [1.436, 3.488, 6.336], [10.276, 9.912, 15.31], [1.068, -0.004, 16.075], [7.749, 8.847, 8.895], [4.845, 7.91, 12.661], [4.992, 1.267, 10.375], [3.581, 9.621, 11.076], [9.06, 3.06, 6.682], [9.16, 4.525, 7.326], [2.323, 1.757, 8.552], [10.238, 4.129, 11.436], [4.02, 4.816, 12.092], [1.682, 6.318, 10.692], [2.502, 4.258, 5.323], [5.231, 5.897, 5.545], [8.587, 7.664, 9.712], [8.325, 2.794, 15.593], [0.892, 1.212, 9.074], [1.892, 6.64, 9.115], [5.024, 8.928, 11.449], [2.97, 0.536, 13.847], [6.396, 6.218, 6.689], [2.169, 9.236, 11.801], [6.425, 4.864, 7.626], [9.197, 1.808, 7.715], [7.583, 8.511, 13.82], [5.918, 7.503, 7.544], [6.14, 3.351, 7.049], [2.119, 2.193, 7.0], [5.834, 2.175, 8.119], [2.842, 2.609, 9.857], [3.899, 4.96, 5.972], [0.977, 6.094, 13.498], [10.445, 3.09, 5.741], [4.702, 3.563, 6.3], [1.361, 3.969, 15.205], [2.885, 1.358, 12.361], [0.28, 5.504, 10.762], [0.916, 3.65, 12.51], [5.466, 5.425, 11.858], [3.711, 2.01, 11.134], [4.485, 3.264, 11.777], [9.164, 0.553, 10.044], [7.493, 2.953, 6.166], [2.936, 5.361, 11.04], [7.756, 6.786, 10.759], [9.803, 8.47, 10.39], [1.794, 0.987, 14.904], [9.209, 6.753, 8.533], [0.376, 6.528, 6.714], [5.028, 0.92, 8.783], [8.997, 10.091, 12.366], [9.854, 1.72, 9.197], [5.696, 10.062, 8.283], [9.309, 6.097, 7.084], [1.32, 4.409, 7.696], [1.58, 4.663, 13.76], [7.474, 9.638, 22.502], [6.248, 0.603, 20.409], [2.22, 1.902, 24.268], [5.724, 3.274, 22.792], [6.869, 9.378, 18.266], [6.054, 4.367, 16.601], [3.976, 5.857, 23.895], [2.182, 7.818, 20.519], [2.224, 3.272, 22.794], [4.231, 0.664, 20.167], [9.223, 8.524, 22.795], [3.252, 4.686, 18.158], [5.727, 4.712, 24.318], [5.532, 7.874, 18.721], [0.183, 7.412, 20.168], [7.472, 7.112, 22.311], [0.476, 5.859, 23.895], [0.471, 7.111, 22.31], [9.224, 7.153, 24.268], [2.211, 0.043, 19.946], [7.512, 2.144, 20.098], [5.726, 9.962, 24.318], [1.545, 4.862, 17.13], [7.398, 7.336, 19.478], [0.879, 2.457, 19.434], [5.791, 7.07, 16.821], [2.221, 7.152, 24.27], [2.213, 9.466, 16.597], [2.223, 8.523, 22.796], [7.476, 5.858, 23.894], [3.969, 7.111, 22.312], [6.066, 3.479, 20.676], [0.474, 0.609, 23.892], [0.474, 9.636, 22.504], [0.291, 4.209, 20.007], [1.14, 5.933, 19.032], [0.417, 8.92, 18.794], [7.314, 2.338, 18.118], [0.47, 1.86, 22.308], [5.181, 5.896, 19.8], [10.208, 4.208, 17.828], [8.318, 3.942, 17.178], [7.501, 9.419, 20.135], [9.224, 9.962, 24.318], [3.967, 1.86, 22.309], [3.144, 5.962, 19.936], [0.476, 4.388, 22.505], [2.225, 9.961, 24.319], [2.179, 4.412, 20.789], [5.721, 1.904, 24.264], [9.436, 5.813, 20.456], [2.474, 8.946, 18.59], [2.227, 4.71, 24.32], [3.974, 0.61, 23.893], [9.221, 1.904, 24.264], [3.974, 4.387, 22.505], [5.722, 7.153, 24.266], [9.224, 3.274, 22.792], [5.695, 8.612, 20.728], [7.475, 0.61, 23.891], [3.973, 9.636, 22.505], [9.096, 3.258, 20.717], [7.364, 0.741, 13.938], [5.723, 8.524, 22.794], [0.362, 0.637, 19.344], [7.47, 1.863, 22.308], [4.327, 9.683, 18.774], [7.379, 5.663, 20.481], [9.225, 4.712, 24.318], [9.246, 8.623, 20.798], [7.475, 4.389, 22.502], [3.537, 7.31, 18.346], [7.055, 4.186, 10.393], [3.637, 7.588, 15.182], [9.97, 7.373, 15.085], [6.099, 5.882, 14.492], [3.266, 4.732, 13.537], [8.017, 0.256, 16.632], [6.699, 6.876, 12.782], [9.864, 1.895, 13.946], [4.424, 0.606, 14.412], [5.255, 3.894, 18.61], [0.472, 0.829, 17.342], [4.256, 2.088, 18.99], [5.842, 2.753, 14.528], [1.569, 6.538, 16.301], [8.815, 4.146, 12.158], [8.859, 0.54, 19.714], [7.434, 4.715, 18.822]]}, "run_times": ["melt and quench of 2 cells with the learned potential PET-MAD, 64 runs (161 atoms): 2,278 to 5,481 s each on 4 vCPUs (AMD EPYC, Intel Xeon).", "r²SCAN relaxation in VASP, 127 runs (161 atoms): 1,347 to 9,140 s each on 16 vCPUs (AMD EPYC, Intel Xeon).", "HSE06 single point in VASP, 4 runs (161 atoms): 1,898 to 2,344 s each on 16 vCPUs (AMD EPYC)."]}